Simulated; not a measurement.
{"material": "La(111) on W₂B(101) (CuAl₂ structure)", "family": "metal films on borides", "design": {"metal": "La(111)", "substrate": "W2B(101)"}, "interface": "La(111) on W₂B(101) (CuAl₂ structure)", "metal_structure": "fcc", "model": "A clean film on a clean face, at 0 K. It is strained to a common cell with at least six of its atoms to a layer, and never to a smaller one or a multiple of that, even where the two lattices match, so it usually meets the face at many different sites. The work of adhesion is the work to part them, or twice the metal's surface energy if that is less. The contact angle follows from it by the Young–Dupré equation.", "method": "r²SCAN+rVV10 with PAW at 450 eV, in the DFT code. The learned potential PET-MAD searched for the face's reconstruction and the film's placing, and DFT relaxed the lowest that it found, with the ceramic's lower half held and the film's outer layers rigid. There is no dipole correction. Each material's crystal and surface energy, and an insulator's band edges, were calculated once beforehand, and aren't among this design's timed runs.", "check_against_measurements": {"summary": "The work of adhesion was compared with published wetting, mostly read at second hand (Samsonov 1973, Passerone 2006 and 2007, and others). Nearly all is of liquid drops, whose works were divided by 0.78, the median ratio of the liquids' measured tensions to the calculated surface energies. On 18 pairs, changes were 1.21 J/m² off, against 1.36 for predicting none. All 18 were calculated to wet fully, though 13 were measured at over 90°, perhaps on oxidised faces. Each value is then twice the metal's surface energy, whatever the substrate. With one disputed pair, Cu on TiB₂, the method is no better than predicting no change. The height is unchecked. Those pairs are all on TiB₂, ZrB₂ and HfB₂, so the other borides are unchecked, as are films of Sb, Bi and compounds.", "properties": {"work of adhesion": {"bar": "missed, with an error in a change of 1.21 J/m² where at most 0.45 was allowed, and 55% of signs right where 80% were needed", "least_change_taken_as_resolved": "1.3 J/m²"}}}, "known_limit": "The work to part is the strained film's, while the metal's surface energy is the unstrained one. The contact angle, the cap on the work of adhesion and any interface energy therefore mix the two, and may be biased where the strain changes the film's area by over 5%, as it does in this cell. The size of that bias wasn't calculated.", "caution": "Some of these results are doubtful; see the notes after them.", "work_of_adhesion_J_per_m2": 1.7, "work_to_part_J_per_m2": 3.53, "work_to_part_before_sides_relax_J_per_m2": 4.09, "work_to_part_by_PET_MAD_J_per_m2": 3.05, "given_back_as_sides_relax_J_per_m2": {"film": 0.39, "ceramic": 0.17}, "contact_angle_degrees": 0, "metal_surface_energy_J_per_m2": 0.85, "ceramic_surface_energy_mean_of_both_faces_J_per_m2": 3.9, "first_layer_above_highest_ceramic_atom_angstrom": 2.15, "first_layer_to_nearest_ceramic_atom": {"La–W": {"least_angstrom": 2.87, "mean_angstrom": 3.0, "film_atoms": 11, "film_atoms_near_the_least": 11, "near_means_within_angstrom": 0.35}, "La–B": {"least_angstrom": 2.64, "mean_angstrom": 2.96, "film_atoms": 11, "film_atoms_near_the_least": 6, "near_means_within_angstrom": 0.35}}, "in_the_top_angstrom_of_a_cell_of_the_bare_face": "2 W and 1 B", "area_angstrom2": 121.6, "film_principal_strains": [-0.0029, -0.0638], "angle_as_laid_between_film_shortest_in_plane_bond_and_face_shortest_repeat_degrees": 6.3, "k_mesh": [3, 2, 1], "crystals": ["W₂B is indexed in I4/mcm, with a = 5.551 Å, c = 4.748 Å, as DFT relaxed it. It started from the Crystallography Open Database's entry 1511333, which PET-MAD relaxed first."], "structure_relaxed_by_PET_MAD": {"cell_angstrom": [[-9.174, 0.0, 0.0], [-0.901, -13.259, 0.0], [0.0, 0.0, 31.92]], "elements": ["W", "W", "W", "W", "W", "W", "B", "B", "B", "B", "B", "B", "W", "W", "W", "W", "W", "W", "W", "W", "W", "W", "W", "W", "B", "B", "B", "B", "B", "B", "W", "W", "W", "W", "W", "W", "W", "W", "W", "W", "W", "W", "B", "B", "B", "B", "B", "B", "W", "W", "W", "W", "W", "W", "W", "W", "W", "W", "W", "W", "B", "B", "B", "B", "B", "B", "W", "W", "W", "W", "W", "W", "W", "W", "W", "W", "W", "W", "B", "B", "B", "B", "B", "B", "W", "W", "W", "W", "W", "W", "W", "W", "W", "W", "W", "W", "B", "B", "B", "B", "B", "B", "W", "W", "W", "W", "W", "W", "La", "La", "La", "La", "La", "La", "La", "La", "La", "La", "La", "La", "La", "La", "La", "La", "La", "La", "La", "La", "La", "La", "La", "La", "La", "La", "La", "La", "La", "La", "La", "La", "La", "La", "La", "La", "La", "La", "La", "La", "La", "La", "La", "La"], "positions_angstrom": [[-4.21, -5.006, 5.5], [-5.439, -0.586, 5.5], [-8.797, -5.006, 5.5], [-0.852, -0.586, 5.5], [-2.981, -9.425, 5.5], [-7.568, -9.425, 5.5], [-6.427, -5.557, 5.567], [-7.656, -1.138, 5.567], [-1.84, -5.557, 5.567], [-3.068, -1.138, 5.567], [-5.198, -9.977, 5.567], [-9.785, -9.977, 5.567], [-5.347, -7.671, 5.92], [-6.576, -3.251, 5.92], [-0.76, -7.671, 5.92], [-1.989, -3.251, 5.92], [-4.119, -12.09, 5.92], [-8.706, -12.09, 5.92], [-3.041, -6.966, 7.037], [-4.27, -2.546, 7.037], [-7.628, -6.966, 7.037], [-8.857, -2.546, 7.037], [-1.812, -11.385, 7.037], [-6.4, -11.385, 7.037], [-7.681, -4.597, 7.468], [-8.91, -0.177, 7.468], [-3.094, -4.597, 7.468], [-4.323, -0.177, 7.468], [-6.453, -9.016, 7.468], [-1.865, -9.016, 7.468], [-5.376, -5.193, 7.722], [-6.605, -0.774, 7.722], [-0.789, -5.193, 7.722], [-2.018, -0.774, 7.722], [-4.148, -9.613, 7.722], [-8.735, -9.613, 7.722], [-5.363, -7.557, 8.917], [-6.592, -3.137, 8.917], [-0.776, -7.557, 8.917], [-2.005, -3.137, 8.917], [-4.135, -11.976, 8.917], [-8.722, -11.976, 8.917], [-3.072, -8.123, 9.205], [-4.301, -3.704, 9.205], [-7.659, -8.123, 9.205], [-8.888, -3.704, 9.205], [-1.843, -12.543, 9.205], [-6.43, -12.543, 9.205], [-3.148, -5.764, 9.494], [-4.377, -1.344, 9.494], [-7.735, -5.764, 9.494], [-8.964, -1.344, 9.494], [-1.919, -10.183, 9.494], [-6.506, -10.183, 9.494], [-5.448, -5.15, 10.747], [-6.676, -0.726, 10.723], [-0.858, -5.154, 10.748], [-2.092, -0.728, 10.745], [-4.219, -9.566, 10.744], [-8.806, -9.558, 10.75], [-4.277, -7.228, 11.013], [-5.501, -2.804, 11.007], [-8.859, -7.222, 11.014], [-0.906, -2.821, 10.975], [-3.049, -11.635, 11.011], [-7.633, -11.635, 10.988], [-6.574, -7.771, 11.333], [-7.796, -3.361, 11.32], [-1.983, -7.764, 11.324], [-3.209, -3.344, 11.323], [-5.344, -12.188, 11.319], [-9.935, -12.174, 11.315], [-3.234, -5.709, 12.491], [-4.446, -1.302, 12.5], [-7.816, -5.723, 12.529], [-9.078, -1.292, 12.466], [-1.999, -10.126, 12.516], [-6.596, -10.137, 12.518], [-5.562, -6.284, 12.881], [-6.796, -1.832, 12.808], [-0.979, -6.235, 12.884], [-2.233, -1.832, 12.911], [-4.35, -10.705, 12.861], [-8.914, -10.664, 12.859], [-4.333, -8.344, 13.17], [-5.552, -3.904, 13.16], [-8.937, -8.296, 13.182], [-0.994, -3.864, 13.152], [-3.123, -12.724, 13.159], [-7.689, -12.718, 13.108], [-6.637, -7.792, 14.403], [-7.873, -3.254, 14.346], [-2.064, -7.663, 14.388], [-3.268, -3.32, 14.454], [-5.453, -12.178, 14.424], [-9.98, -12.147, 14.352], [-6.644, -5.436, 14.561], [-7.898, -0.978, 14.383], [-2.072, -5.371, 14.506], [-3.278, -0.982, 14.562], [-5.451, -9.843, 14.589], [-0.866, -9.804, 14.593], [-4.378, -5.938, 14.826], [-5.612, -1.47, 14.766], [-8.937, -5.835, 14.881], [-0.975, -1.465, 14.844], [-3.141, -10.366, 14.838], [-7.772, -10.382, 14.854], [-10.442, -16.785, 17.049], [-12.734, -18.704, 17.258], [-14.043, -21.706, 16.855], [-12.217, -12.518, 16.741], [-16.005, -17.076, 16.77], [-16.547, -19.994, 17.361], [-16.058, -23.958, 17.346], [-13.765, -14.973, 17.364], [-10.185, -21.226, 16.813], [-19.866, -24.16, 17.372], [-17.354, -13.53, 16.841], [-10.74, -14.339, 19.772], [-13.214, -16.814, 20.416], [-12.444, -20.685, 20.237], [-12.144, -23.911, 20.203], [-16.744, -15.887, 20.162], [-15.451, -19.215, 20.315], [-15.413, -22.796, 20.397], [-14.016, -13.26, 20.247], [-18.974, -18.176, 20.019], [-18.404, -21.874, 20.24], [-18.002, -25.584, 20.43], [-10.037, -12.739, 23.401], [-12.702, -15.149, 23.401], [-12.114, -18.765, 23.401], [-11.526, -22.381, 23.401], [-15.957, -13.944, 23.401], [-15.368, -17.56, 23.401], [-14.78, -21.176, 23.401], [-14.192, -24.792, 23.401], [-18.623, -16.355, 23.401], [-18.034, -19.971, 23.401], [-17.446, -23.587, 23.401], [-11.422, -16.756, 26.42], [-14.088, -19.167, 26.42], [-13.499, -22.783, 26.42], [-12.01, -13.14, 26.42], [-17.342, -17.962, 26.42], [-16.753, -21.578, 26.42], [-16.165, -25.194, 26.42], [-14.676, -15.551, 26.42], [-10.833, -20.372, 26.42], [-19.419, -23.988, 26.42], [-17.93, -14.346, 26.42]]}, "structure_relaxed_by_DFT": {"cell_angstrom": [[-9.174, 0.0, 0.0], [-0.901, -13.259, 0.0], [0.0, 0.0, 31.92]], "elements": ["W", "W", "W", "W", "W", "W", "B", "B", "B", "B", "B", "B", "W", "W", "W", "W", "W", "W", "W", "W", "W", "W", "W", "W", "B", "B", "B", "B", "B", "B", "W", "W", "W", "W", "W", "W", "W", "W", "W", "W", "W", "W", "B", "B", "B", "B", "B", "B", "W", "W", "W", "W", "W", "W", "W", "W", "W", "W", "W", "W", "B", "B", "B", "B", "B", "B", "W", "W", "W", "W", "W", "W", "W", "W", "W", "W", "W", "W", "B", "B", "B", "B", "B", "B", "W", "W", "W", "W", "W", "W", "W", "W", "W", "W", "W", "W", "B", "B", "B", "B", "B", "B", "W", "W", "W", "W", "W", "W", "La", "La", "La", "La", "La", "La", "La", "La", "La", "La", "La", "La", "La", "La", "La", "La", "La", "La", "La", "La", "La", "La", "La", "La", "La", "La", "La", "La", "La", "La", "La", "La", "La", "La", "La", "La", "La", "La", "La", "La", "La", "La", "La", "La"], "positions_angstrom": [[-4.21, -5.006, 5.5], [-5.439, -0.586, 5.5], [-8.797, -5.006, 5.5], [-0.852, -0.586, 5.5], [-2.981, -9.425, 5.5], [-7.568, -9.425, 5.5], [-6.427, -5.557, 5.567], [-7.656, -1.138, 5.567], [-1.84, -5.557, 5.567], [-3.068, -1.138, 5.567], [-5.198, -9.977, 5.567], [-9.785, -9.977, 5.567], [-5.347, -7.671, 5.92], [-6.576, -3.251, 5.92], [-0.76, -7.671, 5.92], [-1.989, -3.251, 5.92], [-4.119, -12.09, 5.92], [-8.706, -12.09, 5.92], [-3.041, -6.966, 7.037], [-4.27, -2.546, 7.037], [-7.628, -6.966, 7.037], [-8.857, -2.546, 7.037], [-1.812, -11.385, 7.037], [-6.4, -11.385, 7.037], [-7.681, -4.597, 7.468], [-8.91, -0.177, 7.468], [-3.094, -4.597, 7.468], [-4.323, -0.177, 7.468], [-6.453, -9.016, 7.468], [-1.865, -9.016, 7.468], [-5.376, -5.193, 7.722], [-6.605, -0.774, 7.722], [-0.789, -5.193, 7.722], [-2.018, -0.774, 7.722], [-4.148, -9.613, 7.722], [-8.735, -9.613, 7.722], [-5.363, -7.557, 8.917], [-6.592, -3.137, 8.917], [-0.776, -7.557, 8.917], [-2.005, -3.137, 8.917], [-4.135, -11.976, 8.917], [-8.722, -11.976, 8.917], [-3.072, -8.123, 9.205], [-4.301, -3.704, 9.205], [-7.659, -8.123, 9.205], [-8.888, -3.704, 9.205], [-1.843, -12.543, 9.205], [-6.43, -12.543, 9.205], [-3.148, -5.764, 9.494], [-4.377, -1.344, 9.494], [-7.735, -5.764, 9.494], [-8.964, -1.344, 9.494], [-1.919, -10.183, 9.494], [-6.506, -10.183, 9.494], [-5.446, -5.152, 10.754], [-6.671, -0.735, 10.732], [-0.858, -5.154, 10.754], [-2.088, -0.735, 10.757], [-4.221, -9.568, 10.751], [-8.801, -9.565, 10.753], [-4.258, -7.232, 10.971], [-5.475, -2.82, 10.963], [-8.844, -7.237, 10.968], [-0.894, -2.833, 10.944], [-3.028, -11.656, 10.958], [-7.615, -11.656, 10.949], [-6.564, -7.745, 11.323], [-7.786, -3.327, 11.307], [-1.981, -7.736, 11.312], [-3.201, -3.327, 11.324], [-5.335, -12.162, 11.315], [-9.93, -12.158, 11.31], [-3.259, -5.704, 12.496], [-4.467, -1.297, 12.492], [-7.842, -5.713, 12.504], [-9.092, -1.295, 12.45], [-2.033, -10.12, 12.483], [-6.627, -10.129, 12.492], [-5.611, -6.22, 12.936], [-6.836, -1.769, 12.881], [-1.016, -6.182, 12.927], [-2.244, -1.784, 12.968], [-4.406, -10.631, 12.934], [-8.968, -10.622, 12.917], [-4.35, -8.278, 13.121], [-5.576, -3.851, 13.127], [-8.952, -8.267, 13.133], [-0.982, -3.832, 13.121], [-3.141, -12.674, 13.116], [-7.703, -12.674, 13.095], [-6.662, -7.805, 14.369], [-7.884, -3.286, 14.352], [-2.086, -7.695, 14.357], [-3.293, -3.358, 14.401], [-5.471, -12.178, 14.368], [-10.032, -12.183, 14.328], [-6.646, -5.432, 14.496], [-7.868, -0.988, 14.336], [-2.048, -5.369, 14.504], [-3.248, -0.998, 14.502], [-5.419, -9.834, 14.488], [-0.86, -9.832, 14.495], [-4.391, -5.867, 14.832], [-5.577, -1.387, 14.786], [-8.928, -5.801, 14.852], [-0.964, -1.358, 14.855], [-3.125, -10.287, 14.838], [-7.778, -10.317, 14.842], [-10.725, -16.784, 16.833], [-12.787, -18.9, 17.295], [-14.076, -21.736, 16.884], [-12.554, -12.567, 16.745], [-16.208, -17.053, 16.739], [-16.687, -20.049, 17.231], [-16.169, -23.985, 17.214], [-13.674, -15.346, 17.272], [-10.348, -21.32, 16.72], [-20.004, -24.243, 17.27], [-17.439, -13.614, 16.846], [-10.604, -14.387, 19.847], [-13.238, -16.868, 20.512], [-12.734, -20.674, 20.47], [-12.15, -24.086, 20.394], [-16.627, -15.811, 20.4], [-15.757, -19.267, 20.403], [-15.33, -22.954, 20.432], [-14.016, -13.364, 20.399], [-19.163, -18.279, 20.082], [-18.603, -21.833, 20.321], [-18.077, -25.497, 20.502], [-9.986, -12.651, 23.342], [-12.652, -15.062, 23.342], [-12.064, -18.678, 23.342], [-11.476, -22.294, 23.342], [-15.906, -13.856, 23.342], [-15.318, -17.472, 23.342], [-14.73, -21.088, 23.342], [-14.141, -24.704, 23.342], [-18.572, -16.267, 23.342], [-17.984, -19.883, 23.342], [-17.396, -23.499, 23.342], [-11.371, -16.669, 26.362], [-14.037, -19.08, 26.362], [-13.449, -22.696, 26.362], [-11.96, -13.053, 26.362], [-17.292, -17.874, 26.362], [-16.703, -21.49, 26.362], [-16.115, -25.106, 26.362], [-14.626, -15.464, 26.362], [-10.783, -20.285, 26.362], [-19.369, -23.901, 26.362], [-17.88, -14.258, 26.362]]}, "work_of_adhesion_is_capped": "The calculated work to part is larger than the metal's own work of cohesion, so the work of adhesion is the latter. The work to part is the interface's, and a margin of under about 0.1 J/m² doesn't settle which would break first.", "notes_on_the_results": {"warnings": ["The first layer's atoms have moved sideways against one another by 1.0 Å in rms, so that layer has turned or rearranged under the rest of the film, and the results are for that structure. In PET-MAD this placing takes 3.05 J/m² to part, against a median of 3.04 for all 16."]}, "run_times": ["search of a film's placings with PET-MAD (152 atoms): 106 s on 16 vCPUs (AMD EPYC).", "r²SCAN+rVV10 relaxation of a slab, 5 runs (44 to 152 atoms): 113 to 1,442 s each on 16 vCPUs (AMD EPYC, Intel Xeon)."]}